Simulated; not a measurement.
{"formula": "BaSn3Te4", "space_group": "Cmmm", "property": "Seebeck coefficient against doping and temperature", "of": {"carriers": "electrons"}, "method": {"name": "Boltzmann equation at a constant relaxation time, on r²SCAN's bands with spin–orbit coupling and without rVV10", "program": "The DFT code and BoltzTraP2 26.3.1", "known_error": "In our tests on 18 doped crystals with gaps under 1 eV in r²SCAN, it missed 76 measured coefficients by 24 μV/K in the median, and nine in ten by under 100."}, "notes": ["BoltzTraP2 interpolated the bands from 279 k-points that symmetry leaves distinct, and misses further points near the edges by about 6 meV.", "Each mass is that of one parabolic band with as many electrons and the same conductivity or Seebeck coefficient. Those are of the electrons alone, and count the undoped crystal's own among them.", "The values without an axis are for grains of all orientations side by side.", "While one sign of carrier conducts, the coefficient depends on how the relaxation time changes with energy, and not on its length. The second set of values has scattering in proportion to the density of states, which in doped crystals missed measurements by more, nearly always falling short, and sometimes had the wrong sign.", "Doping only moves the Fermi level in the static crystal's bands, which is crude at 10²¹ per cm³. Phonon drag and polarons are left out, and whether the crystal can be so doped or so heated isn't calculated.", "The remaining notes are on the crystal's structure and ground state.", "The ground state's two gaps alone don't show whether spin–orbit coupling has inverted the bands.", "With spin–orbit coupling a gap in r²SCAN+rVV10 is usually too narrow, unless the bands are inverted, so it needn't be nearer the real one than the gap without."], "caution": "Some of these results are doubtful; see the notes after them.", "structure": {"cell": {"a": 9.276, "b": 13.056, "c": 4.595}, "sites": [["Ba", "2a", 0, 0, 0], ["Sn", "2b", 0.5, 0, 0], ["Sn", "4f", 0.25, 0.25, 0.5], ["Te", "4h", 0.2671, 0, 0.5], ["Te", "4i", 0, 0.2589, 0]], "relaxed_in": "r²SCAN+rVV10", "starting_structure": "a calculated one from the Alexandria database"}, "values": {"net_doping_per_cm3": [1e+18, 1e+19, 1e+20, 1e+21], "seebeck_coefficient_microvolt_per_K": {"300 K": [-242, -117, -67, null], "600 K": [-269, -230, -136, null], "900 K": [-97, -269, -201, null]}, "seebeck_coefficient_with_scattering_by_density_of_states_microvolt_per_K": {"300 K": [-134, -28, -8, null], "600 K": [-105, -89, -21, null], "900 K": [1, -89, -46, null]}, "seebeck_coefficient_by_axis_microvolt_per_K": {"a": {"300 K": [-230, -111, -66, null], "600 K": [-288, -223, -133, null], "900 K": [-114, -267, -194, null]}, "b": {"300 K": [-246, -120, -67, null], "600 K": [-301, -236, -139, null], "900 K": [-163, -292, -208, null]}, "c": {"300 K": [-254, -121, -66, null], "600 K": [-213, -233, -136, null], "900 K": [-19, -245, -200, null]}}, "conductivity_over_relaxation_time_1e18_per_ohm_m_s": {"300 K": [0.25, 1.9, 12, null], "600 K": [0.23, 1.6, 12, null], "900 K": [0.89, 1.6, 12, null]}, "conductivity_over_relaxation_time_by_axis_1e18_per_ohm_m_s": {"a": {"300 K": [0.32, 2.2, 13, null], "600 K": [0.26, 1.8, 13, null], "900 K": [0.94, 1.8, 13, null]}, "b": {"300 K": [0.23, 1.9, 13, null], "600 K": [0.22, 1.6, 12, null], "900 K": [0.8, 1.6, 12, null]}, "c": {"300 K": [0.2, 1.7, 11, null], "600 K": [0.22, 1.4, 11, null], "900 K": [0.91, 1.5, 10, null]}}, "undoped_seebeck_coefficient_microvolt_per_K": {"300 K": 84, "600 K": 33, "900 K": -51}, "undoped_seebeck_coefficient_with_scattering_by_density_of_states_microvolt_per_K": {"300 K": 200, "600 K": 95, "900 K": 20}, "undoped_seebeck_coefficient_by_axis_microvolt_per_K": {"a": {"300 K": -113, "600 K": -27, "900 K": -71}, "b": {"300 K": 31, "600 K": -39, "900 K": -123}, "c": {"300 K": 265, "600 K": 136, "900 K": 28}}, "undoped_conductivity_over_relaxation_time_1e18_per_ohm_m_s": {"300 K": 0.0046, "600 K": 0.16, "900 K": 0.86}, "undoped_conductivity_over_relaxation_time_by_axis_1e18_per_ohm_m_s": {"a": {"300 K": 0.0042, "600 K": 0.16, "900 K": 0.91}, "b": {"300 K": 0.0039, "600 K": 0.13, "900 K": 0.76}, "c": {"300 K": 0.0057, "600 K": 0.18, "900 K": 0.91}}, "undoped_carriers_of_each_sign_per_cm3": {"300 K": 7000000000000000.0, "600 K": 4e+17, "900 K": 3.6e+18}, "fermi_level_above_the_conduction_band_bottom_eV": {"300 K": [0.01, 0.1, 0.27, null], "600 K": [-0.07, 0.05, 0.24, null], "900 K": [-0.1, -0.01, 0.2, null]}, "conductivity_mass_in_electron_masses": {"300 K": [0.11, 0.15, 0.23, null], "600 K": [0.16, 0.18, 0.23, null], "900 K": [0.2, 0.21, 0.24, null]}, "seebeck_mass_in_electron_masses": {"300 K": [0.14, 0.2, 0.49, null], "600 K": [0.24, 0.29, 0.57, null], "900 K": [0.43, 0.46, 0.7, null]}, "highest_power_factor_over_relaxation_time_1e10_W_per_m_K2_s": {"300 K": 16, "600 K": 57, "900 K": 110}, "doping_at_that_power_factor_per_cm3": {"300 K": 7e+20, "600 K": 8e+20, "900 K": 9e+20}, "seebeck_coefficient_at_that_power_factor_microvolt_per_K": {"300 K": -47, "600 K": -85, "900 K": -110}, "with_a_coefficient_of_at_least_100_microvolt_per_K": {"highest_power_factor_over_relaxation_time_1e10_W_per_m_K2_s": {"300 K": 2.9, "600 K": 47}, "doping_at_that_power_factor_per_cm3": {"300 K": 2e+19, "600 K": 4e+20}, "seebeck_coefficient_at_that_power_factor_microvolt_per_K": {"300 K": -101, "600 K": -100}}, "gap_of_these_bands_eV": 0.24}, "ground_state": {"method": "r²SCAN+rVV10", "program": "dft", "energy_above_hull_meV_per_atom": 63, "magnetic_order": "none"}, "notes_on_the_results": {"notes": ["The undoped crystal's own electrons and holes change the coefficient by 10 μV/K or more up to 10¹⁸ per cm³ at 600 K and up to 10¹⁹ at 900 K, and the second set's often at heavier doping and lower temperature too. Those values hang on the gap, and on giving electrons and holes the same relaxation time. r²SCAN usually makes a gap too narrow. HSE06 gives these bands a gap of 0.41 eV.", "The bands have a gap of 0.24 eV, against a gap of 0.46 eV without spin–orbit coupling.", "Within 0.3 eV of their bottom, the conduction bands have minima at the zone-boundary point k = (0, 1, 0.5) (one valley) and at Γ (one valley, 0.04 eV higher). Here k is in the reciprocal axes of the conventional cell. Valleys with a barrier of under 15 meV between them count as one.", "The undoped values hang on the gap, and the coefficient above all on the assumption that electrons and holes have the same relaxation time. At 900 K the two sets disagree even in its sign, so the bands alone don't settle it. At 300 K they hold only for a perfect crystal, since a real one's defects can outnumber so few carriers.", "A null Seebeck coefficient at one doping is where the Fermi level would lie over 0.5 eV beyond the gap, which wasn't calculated.", "The highest power factor is sought among the dopings of 10¹⁷ to 10²¹ per cm³ that give the coefficient the carriers' own sign, and leave the Fermi level within 0.5 eV of the gap. At 300, 600 and 900 K it is still rising at one of those limits. At 300 and 600 K its coefficient is under 100 μV/K in size, so the carriers' own conduction of heat would leave a poor thermoelectric.", "The remaining notes are on the crystal's structure and ground state.", "In r²SCAN+rVV10, a gap as narrow as this crystal's is often half the real one, or less."]}, "run_times": {"this_property": ["r²SCAN single point, 2 runs (8 atoms): 8 s (32 k-points) and 19 s (128 k-points) on 4 vCPUs (AMD EPYC).", "r²SCAN single point with band energies (8 atoms, 105 k-points, bands at 86 k-points): 10 s on 16 vCPUs (AMD EPYC).", "r²SCAN single point with band energies (8 atoms, 105 k-points, bands at 8 k-points): 13 s on 4 vCPUs (AMD EPYC).", "r²SCAN+SOC single point with band energies, 4 runs (8 atoms, 80 k-points): from 15 s (bands at 33 k-points) to 65 s (bands at 126 k-points) on 16 vCPUs (Intel Xeon), summing to 2.4 min.", "BoltzTraP2, band interpolation and Boltzmann transport (8 atoms, 6 bands, 279 irreducible k-points): 7 s on 4 vCPUs (AMD EPYC).", "BoltzTraP2, band interpolation and search for valleys (8 atoms, 6 bands, 279 irreducible k-points): 5 s on 4 vCPUs (AMD EPYC).", "Together these used 45 vCPU-minutes."]}}